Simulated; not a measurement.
{"material": "amorphous SiO₂/largely crystalline HfO₂ with an oxide layer of 75% Na and 25% Ti", "family": "dipole layers between amorphous silica and largely crystalline hafnia", "design": {"dopant": "Ti", "codopant": "Na", "share": 75}, "added_cations_1e14_per_cm2": {"Na": 5.44, "Ti": 1.81}, "method": "Learned potentials made this structure. NEP89 quenched the two films, and PET-MAD relaxed them, and then, with every mass set to 25 u, melted the middle of the stack at 5000 K, held it at 3200 K for 4.5 ps, cooled it to 1400 K in 9 ps and then to 100 K, and relaxed it. r²SCAN at 500 eV (PAW, Γ point, dipole correction) then relaxed it for up to 12 steps, towards 0.12 eV/Å. Atoms tagged 0 stayed where the potentials put them, and those tagged 2 moved as one body. The undoped stacks' and crystalline oxides' values were calculated beforehand in the DFT code, with the same PAW files. A threshold shift is the vacuum step of a blank, which is the same stack with a layer of HfO₂, less this stack's.", "check_against_measurements": "This method missed its check: for six elements, differences between mean shifts were 0.32 V off, where 0.25 was allowed and predicting no change gives 0.44. That supports a large change's direction, and not its size. The other quantities are unchecked. No measured shift was compared for Na. Measured with Ti alone, in other stacks: about +0.25 V for 1 nm of its oxide (Maeng et al., Applied Physics Letters 96, 082905, 2010).", "limits": "There is no silicon channel, gate metal or fixed charge, and the layer was put at the interface by hand. The potentials have no explicit long-range electrostatics. PET-MAD's energies favour large dipoles more than r²SCAN's do, so it probably exaggerates differences between layers. The slab's free faces can set its gap. The melt's height is fixed by an assumed volume for each oxide, which the added thickness mostly repeats.", "note": "This is one small glass. Its step scatters from glass to glass by 0.6 to 1.2 V, depending on the layer, so only the mean of many is a prediction. A state's shares are as the DFT code divides it among the atoms, and another division would give other shares.", "zero_of_the_shifts": "The blank only adds HfO₂ to HfO₂, which should shift nothing, yet its vacuum step lies 0.26 ± 0.05 V from that of the stack with no layer, for an unknown cause. So the zero of these shifts is unsure by about that much, and those from the blank were mostly more negative than the measured ones.", "threshold_shift_of_all_cells_V": {"mean": -1.309, "standard_error": 0.075, "cells": 128, "mean_from_the_stack_with_no_layer": -1.045}, "r2SCAN": {"vacuum_step_hafnia_less_silica_eV": 0.18, "slab_gap_eV": 3.666, "highest_filled_state_shares": {"O": 0.95, "Si": 0.0, "Hf": 0.05, "Ti": 0.0, "Na": 0.0}, "lowest_empty_state_shares": {"O": 0.23, "Si": 0.01, "Hf": 0.05, "Ti": 0.71, "Na": 0.0}, "threshold_shift_V": -1.971, "largest_force_left_eV_per_angstrom": 0.064, "dopants": {"Na": {"effective_coordination_number": 4.88, "oxygen_bond_angstrom": 2.451, "share_of_its_oxygens_on_Si": 0.31, "share_of_its_oxygens_on_Hf": 0.79}, "Ti": {"effective_coordination_number": 3.83, "oxygen_bond_angstrom": 1.81, "share_of_its_oxygens_on_Si": 0.38, "share_of_its_oxygens_on_Hf": 0.5}}, "Si_O_Si_bridges": 44, "oxygens_on_one_Si": 8, "O_O_bonds": 0}, "structure_from_the_learned_potentials": {"cell_angstrom": [10.5, 10.5, 28.0], "elements": "O O Si O Si O Si O O O O Si O Si O O Si O O O O O O Si O O O O Si O O O Si Si Si O O Si O O Si O Si O O Si Si O O Si O Si Si O Si Si O O O O O O O O O O O Si O O Si Si Hf O O Hf O Hf Hf O O O O O O Hf O Hf O O O O O Hf Hf O Hf Hf O O Hf Hf O O Hf Hf Hf O O Hf O Hf O O O O O O Hf Hf O O O Hf O Hf O O O O O O O O O O O O Hf O O O Hf Hf O O O Ti Na O Ti O Na O O Na Na Na Na", "tags": "111000110001001010101111110011110111101001001100010100001011100110110101222222112212222211212222122111211211212111222212121211211121111121121121111111111111111", "positions_angstrom": [[6.745, 2.481, 10.145], [2.986, 5.55, 9.91], [0.51, 6.544, 10.815], [10.055, 2.446, 8.806], [4.059, 4.326, 5.856], [10.076, 6.903, 7.648], [3.036, 5.626, 11.556], [9.411, 7.28, 14.961], [9.13, 8.247, 5.77], [6.52, 6.773, 7.611], [8.006, 0.011, 5.702], [6.053, 8.992, 11.192], [5.602, 4.932, 5.79], [1.937, 6.441, 5.548], [1.074, 7.461, 9.6], [5.473, 0.71, 6.439], [5.913, 5.318, 11.318], [7.048, 4.171, 7.843], [7.361, 6.014, 11.268], [9.766, 10.467, 7.554], [9.129, 0.726, 10.23], [5.706, 8.026, 9.895], [4.908, 9.176, 12.262], [5.884, 1.247, 10.794], [5.107, 2.636, 8.265], [9.751, 7.305, 11.532], [3.003, 5.303, 5.01], [2.064, 6.485, 7.174], [9.578, 1.59, 11.609], [6.138, 4.184, 12.431], [2.947, 3.102, 9.604], [4.589, 6.114, 11.852], [3.913, 1.186, 6.283], [8.226, 7.343, 11.003], [6.208, 3.511, 9.01], [6.566, 10.354, 10.484], [1.747, 6.595, 11.872], [9.46, 9.825, 6.064], [5.576, 4.734, 9.861], [7.665, 1.368, 7.896], [1.809, 9.397, 5.806], [8.209, 7.726, 9.432], [6.841, 5.403, 6.788], [6.835, 9.361, 7.815], [10.017, 0.662, 12.859], [3.841, 1.946, 8.994], [6.793, 7.977, 8.67], [0.389, 10.054, 5.281], [3.007, 0.001, 5.573], [6.869, 2.806, 12.851], [3.948, 2.685, 5.564], [2.698, 4.474, 8.726], [1.074, 7.456, 8.009], [0.328, 6.162, 5.243], [9.141, 1.09, 8.57], [9.542, 6.713, 6.121], [5.911, 1.548, 12.381], [3.537, 4.511, 7.337], [3.739, 7.439, 14.383], [8.351, 2.531, 12.261], [10.371, 5.082, 10.454], [3.166, 1.264, 7.728], [1.465, 8.93, 7.369], [2.706, 4.346, 12.488], [7.471, 8.48, 11.871], [2.218, 7.992, 5.044], [0.233, 2.685, 11.129], [0.215, 3.598, 9.748], [8.254, 5.712, 6.008], [4.366, 1.09, 10.244], [6.946, 0.243, 6.945], [9.84, 5.843, 15.587], [9.998, 8.778, 22.552], [2.995, 2.28, 20.983], [8.244, 4.684, 22.979], [8.247, 0.87, 21.464], [9.993, 2.282, 20.981], [4.746, 0.87, 21.467], [3.687, 4.662, 17.136], [8.009, 1.093, 19.223], [2.995, 7.528, 20.967], [1.246, 9.922, 22.984], [8.315, 6.271, 19.351], [8.25, 9.926, 22.985], [9.997, 5.001, 21.164], [6.497, 8.779, 22.556], [6.495, 10.255, 21.175], [1.248, 6.116, 21.447], [4.695, 3.592, 18.739], [6.656, 2.784, 14.42], [4.743, 9.926, 22.99], [4.688, 6.302, 19.194], [10.002, 7.528, 20.964], [2.997, 3.534, 22.565], [6.496, 3.537, 22.56], [8.244, 2.24, 22.936], [3.034, 2.245, 18.915], [9.995, 3.535, 22.563], [9.998, 10.255, 21.168], [4.624, 10.231, 15.234], [4.929, 0.005, 17.231], [7.373, 3.48, 16.148], [4.748, 2.238, 22.94], [2.958, 6.452, 17.083], [7.89, 8.258, 15.941], [1.246, 0.869, 21.463], [6.373, 2.424, 18.959], [1.233, 6.31, 19.385], [1.246, 7.48, 22.923], [9.995, 7.35, 18.731], [1.247, 4.678, 22.98], [2.896, 7.439, 18.788], [6.309, 1.733, 17.066], [6.758, 9.738, 16.95], [6.496, 5.002, 21.159], [8.249, 7.486, 22.918], [6.492, 2.281, 20.98], [2.998, 4.999, 21.166], [6.538, 5.761, 18.45], [8.247, 6.119, 21.445], [1.079, 2.502, 14.435], [4.748, 4.683, 22.981], [8.728, 1.978, 16.018], [2.996, 8.777, 22.555], [1.557, 0.913, 19.276], [10.32, 0.915, 15.001], [1.242, 2.235, 22.937], [2.136, 3.726, 18.023], [1.367, 10.192, 15.424], [3.2, 1.217, 17.13], [6.498, 7.532, 20.966], [6.972, 6.974, 17.089], [3.62, 9.173, 17.936], [6.494, 8.17, 14.505], [7.551, 3.913, 18.241], [9.042, 8.866, 17.751], [4.75, 7.485, 22.918], [1.167, 8.557, 18.277], [8.454, 0.372, 17.429], [2.996, 10.253, 21.171], [8.816, 10.02, 15.201], [4.822, 0.989, 19.255], [4.747, 6.118, 21.446], [1.639, 10.328, 17.492], [8.647, 4.778, 15.408], [0.714, 5.39, 14.799], [10.13, 6.087, 17.168], [4.812, 8.726, 14.116], [1.782, 7.581, 15.385], [10.422, 0.768, 17.186], [1.845, 4.089, 14.169], [3.28, 4.044, 15.257], [10.342, 3.95, 18.872], [1.115, 4.276, 8.535], [5.697, 4.76, 16.6], [9.488, 8.896, 13.225], [3.097, 1.349, 14.828], [6.79, 0.507, 14.626], [5.15, 5.61, 14.421]]}, "structure_after_r2SCAN": {"cell_angstrom": [10.5, 10.5, 28.0], "elements": "O O Si O Si O Si O O O O Si O Si O O Si O O O O O O Si O O O O Si O O O Si Si Si O O Si O O Si O Si O O Si Si O O Si O Si Si O Si Si O O O O O O O O O O O Si O O Si Si Hf O O Hf O Hf Hf O O O O O O Hf O Hf O O O O O Hf Hf O Hf Hf O O Hf Hf O O Hf Hf Hf O O Hf O Hf O O O O O O Hf Hf O O O Hf O Hf O O O O O O O O O O O O Hf O O O Hf Hf O O O Ti Na O Ti O Na O O Na Na Na Na", "tags": "111000110001001010101111110011110111101001001100010100001011100110110101222222112212222211212222122111211211212111222212121211211121111121121121111111111111111", "positions_angstrom": [[6.83, 2.407, 10.1], [3.091, 5.526, 9.899], [0.626, 6.467, 10.823], [10.055, 2.446, 8.806], [4.059, 4.326, 5.856], [10.076, 6.903, 7.648], [3.188, 5.572, 11.55], [9.844, 7.042, 14.92], [9.13, 8.247, 5.77], [6.52, 6.773, 7.611], [8.006, 0.011, 5.702], [6.158, 8.946, 11.227], [5.602, 4.932, 5.79], [1.937, 6.441, 5.548], [1.141, 7.399, 9.593], [5.473, 0.71, 6.439], [6.051, 5.237, 11.352], [7.048, 4.171, 7.843], [7.486, 5.935, 11.14], [9.766, 10.467, 7.554], [9.219, 0.646, 10.193], [5.734, 8.046, 9.905], [5.063, 9.108, 12.345], [5.955, 1.212, 10.799], [5.141, 2.61, 8.244], [9.847, 7.246, 11.475], [3.003, 5.303, 5.01], [2.064, 6.485, 7.174], [9.708, 1.462, 11.589], [6.386, 4.177, 12.521], [3.044, 3.062, 9.643], [4.74, 6.072, 11.844], [3.913, 1.186, 6.283], [8.323, 7.291, 10.944], [6.254, 3.453, 9.009], [6.686, 10.327, 10.575], [1.872, 6.515, 11.871], [9.46, 9.825, 6.064], [5.623, 4.613, 9.933], [7.665, 1.368, 7.896], [1.809, 9.397, 5.806], [8.236, 7.742, 9.391], [6.841, 5.403, 6.788], [6.835, 9.361, 7.815], [10.205, 0.532, 12.809], [3.898, 1.899, 8.994], [6.793, 7.977, 8.67], [0.389, 10.054, 5.281], [3.007, 0.001, 5.573], [7.012, 2.717, 12.869], [3.948, 2.685, 5.564], [2.768, 4.425, 8.76], [1.074, 7.456, 8.009], [0.328, 6.162, 5.243], [9.141, 1.09, 8.57], [9.542, 6.713, 6.121], [5.906, 1.603, 12.361], [3.537, 4.511, 7.337], [4.102, 7.271, 14.453], [8.446, 2.36, 12.206], [10.479, 5.006, 10.487], [3.166, 1.264, 7.728], [1.465, 8.93, 7.369], [2.935, 4.249, 12.427], [7.571, 8.383, 11.856], [2.218, 7.992, 5.044], [0.347, 2.577, 11.11], [0.281, 3.53, 9.77], [8.254, 5.712, 6.008], [4.465, 0.988, 10.18], [6.946, 0.243, 6.945], [10.267, 5.607, 15.552], [10.525, 8.512, 22.527], [3.521, 2.015, 20.958], [8.77, 4.419, 22.954], [8.774, 0.605, 21.439], [10.519, 2.017, 20.955], [5.272, 0.605, 21.442], [4.167, 4.376, 17.1], [8.529, 0.826, 19.201], [3.521, 7.263, 20.942], [1.773, 9.657, 22.959], [8.833, 5.998, 19.325], [8.776, 9.661, 22.96], [10.523, 4.736, 21.139], [7.024, 8.514, 22.531], [7.022, 9.99, 21.15], [1.774, 5.851, 21.422], [5.209, 3.303, 18.694], [6.948, 2.59, 14.44], [5.27, 9.66, 22.964], [5.2, 6.042, 19.177], [10.528, 7.263, 20.939], [3.523, 3.268, 22.54], [7.022, 3.272, 22.535], [8.771, 1.975, 22.911], [3.544, 1.979, 18.898], [10.521, 3.269, 22.537], [10.524, 9.99, 21.143], [5.111, 10.039, 15.254], [5.405, -0.262, 17.258], [7.834, 3.24, 16.121], [5.274, 1.973, 22.915], [3.476, 6.169, 17.067], [8.315, 8.004, 15.924], [1.773, 0.604, 21.437], [6.896, 2.146, 18.945], [1.733, 6.063, 19.35], [1.773, 7.215, 22.898], [10.493, 7.101, 18.695], [1.773, 4.413, 22.955], [3.401, 7.168, 18.762], [6.875, 1.431, 17.056], [7.215, 9.435, 16.972], [7.023, 4.736, 21.134], [8.776, 7.221, 22.893], [7.018, 2.016, 20.955], [3.525, 4.733, 21.141], [7.047, 5.488, 18.456], [8.774, 5.854, 21.42], [1.511, 2.261, 14.374], [5.274, 4.418, 22.956], [9.192, 1.752, 15.938], [3.522, 8.512, 22.53], [2.065, 0.637, 19.242], [10.747, 0.695, 14.968], [1.768, 1.97, 22.912], [2.631, 3.452, 18.014], [1.816, 9.988, 15.373], [3.688, 0.956, 17.109], [7.025, 7.266, 20.941], [7.515, 6.644, 17.05], [4.122, 8.9, 17.933], [6.875, 7.903, 14.508], [8.043, 3.648, 18.202], [9.521, 8.61, 17.716], [5.276, 7.22, 22.893], [1.669, 8.273, 18.147], [8.91, 0.118, 17.392], [3.523, 9.988, 21.146], [9.249, 9.775, 15.193], [5.341, 0.717, 19.229], [5.273, 5.852, 21.42], [2.094, 10.095, 17.451], [9.086, 4.532, 15.341], [1.154, 5.154, 14.791], [10.589, 5.84, 17.124], [5.195, 8.535, 14.165], [2.154, 7.353, 15.478], [10.88, 0.544, 17.14], [2.263, 3.858, 14.157], [3.732, 3.802, 15.202], [10.87, 3.732, 18.846], [1.195, 4.193, 8.559], [6.17, 4.495, 16.581], [9.822, 8.72, 13.21], [3.563, 1.113, 14.786], [7.242, 0.318, 14.641], [5.627, 5.535, 14.553]]}, "run_times": ["melt and quench of 2 cells with the learned potential PET-MAD, 64 runs (159 atoms): 2,550 to 6,234 s each on 4 vCPUs (AMD EPYC, Intel Xeon).", "r²SCAN relaxation, 128 runs (159 atoms): 99 to 938 s each on 16 vCPUs (AMD EPYC, Intel Xeon).", "HSE06 single point, 4 runs (159 atoms): 542 to 815 s each on 16 vCPUs (AMD EPYC, Intel Xeon)."]}